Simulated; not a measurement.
{"formula": "BaSe2", "space_group": "Cm", "property": "refractive index and optical absorption", "method": {"name": "r²SCAN+rVV10 by independent particles, moved to HSE06's gap, without excitons, local fields, phonons or spin–orbit coupling", "program": "dft", "known_error": "In our tests on 54 crystals with direct gaps over 1.2 eV, it missed the refractive index measured below the gap by 3% on average, while Abbe numbers were about a quarter too high, and absorption near the edge was often only half the measured."}, "notes": ["Local fields, which are strong in a molecule or a molecular ion, would lower the index most along its bonds, and can halve the birefringence.", "The onsets share the error of HSE06's gap. In our tests on 150 semiconductors to which it gave 1 to 4 eV, HSE06 missed the measured gap by 0.3 eV on average, and was up to about 1 eV too narrow in ionic ones.", "Coordinates of k are in the reciprocal axes of the conventional cell.", "The remaining notes are on the crystal's structure and ground state.", "The gap in r²SCAN+rVV10 is typically 20 to 30% too narrow, by our tests."], "caution": "Some of these results are doubtful; see the notes after them.", "values": {"refractive_index_at_long_wavelengths": 2.37, "electronic_permittivity": 5.63, "refractive_index_at_589_nm": 2.73, "refractive_index_at_589_nm_by_polarisation": {"along b": 2.35, "at 25° from c": 2.42, "at 46° from a": 3.31}, "birefringence_at_long_wavelengths": 0.609, "birefringence_at_589_nm": 0.961, "abbe_number": null, "onset_of_direct_absorption_at_1_per_μm_eV": 2.22, "onset_above_band_gap_eV": 0.24, "onset_of_direct_absorption_at_10_per_μm_eV": 2.57, "direct_absorption_at_589_nm_per_μm": 0.66, "efficiency_of_an_ideal_solar_cell_0.5_μm_thick_by_direct_absorption_percent": 18.1}, "structure": {"cell": {"a": 10.254, "b": 4.989, "c": 8.947, "beta": 110.71}, "sites": [["Ba", "2a", 0, 0, 0], ["Ba", "2a", 0.3301, 0, 0.4457], ["Se", "2a", -0.0054, 0, 0.3878], ["Se", "2a", 0.3116, 0, 0.7959], ["Se", "2a", 0.5499, 0, 0.805], ["Se", "2a", 0.7694, 0, 0.1655]], "relaxed_in": "r²SCAN+rVV10", "starting_structure": "a calculated one from the Alexandria database"}, "ground_state": {"method": "r²SCAN+rVV10", "program": "dft", "energy_above_hull_meV_per_atom": 145, "magnetic_order": "none"}, "notes_on_the_results": {"notes": ["Every transition is moved up by 0.62 eV, which makes the least direct gap 2.01 eV, as in HSE06. The band gap in HSE06 is 1.98 eV, and without phonons nothing is absorbed between the two.", "The transition across r²SCAN+rVV10's least direct gap, at the zone-boundary point k = (1, 0, 0), is weak: its Kane energy 2|p|²/m is 0.38 eV, as a mean over polarisations. The first transition at that point whose mean Kane energy is 1 eV or more lies 0.27 eV higher.", "Some polarisation reaches 1 per μm at 2.03 eV, and at 2.45 eV all of them do, a spread of 0.42 eV. The first polarisation lies along b and the last at 31° from a, 90° apart.", "Up to 9 eV, the mean ε₂, smoothed by 0.1 eV, has peaks of 5.9 at 2.9 eV, 3.8 at 3.5 eV, 5.9 at 4.9 eV and 9.2 at 6.7 eV.", "Light of 589 nm lies above the direct gap, so the index there is the real part of a complex one, which we haven't tested and which can change fast with the wavelength. The mean index rises by 0.4083 from 656 to 486 nm, for an Abbe number of 4.2, which doesn't count, since the crystal absorbs at or near those wavelengths.", "Sunlight (AM1.5G) offers 15.0 mA/cm² above the band gap of 1.98 eV, of which a film 500 nm thick on a mirror, with no reflection at its front, absorbs 11.8. With only the radiative loss of a perfect absorber with that gap, a film's efficiency would be 18.1%.", "The remaining notes are on the crystal's structure and ground state.", "Another structure of this formula, a measured one (COD 7221479) in space group C2/c, lies 135 meV per atom below the crystal."]}, "run_times": {"this_property": ["HSE06 single point with band energies (6 atoms, 81 k-points, bands at 6 k-points): 23 s on 16 vCPUs (Intel Xeon).", "r²SCAN+rVV10 single point with independent-particle optics (6 atoms, 100 k-points, 89 bands, k·p interpolation between the k-points): 24 s on 4 vCPUs (AMD EPYC).", "r²SCAN+rVV10 single point with independent-particle optics (6 atoms, 100 k-points, 1 k-point for the optics, 21 empty bands): 22 s on 4 vCPUs (AMD EPYC).", "Together these used 9.2 vCPU-minutes."]}}